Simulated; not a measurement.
{"formula": "Co3Fe4(PO4)6", "space_group": "P-1", "property": "electronic permittivity and Born charges", "method": {"name": "HSE06 perturbation theory, with the ions held, on the structure from r²SCAN+U (U = 2.3 eV on Co and 2.5 eV on Fe), in its magnetic order", "program": "dft", "known_error": "In our tests of HSE06 on 15 magnetic insulators, beside four in which it gave no value or didn't finish, the electronic permittivity was typically 6% from the measured one, and no crystal's mean error was much over 10%, except in two compounds of Eu, whose values were 20 and 51% too high."}, "notes": ["The indices and the reflectance, at normal incidence, hold well below the gap and above the vibrations, and the polarisability is by Clausius and Mossotti's relation. A single permittivity is a mean over directions, and the single index and the reflectance follow from the mean electronic permittivity. The principal indices are listed lowest first, and the birefringence is their spread.", "Tensors have x along a and y in the plane of a and b, and a Born tensor is that of the atom at its site's listed position, with a row for each direction of the field. An element's sites are numbered in the structure's order.", "The structure's stability wasn't tested in HSE06.", "The remaining notes are on the crystal's structure and ground state.", "In our tests on oxides, the gap in r²SCAN with a U missed measured ones by 0.5 eV on average, and was about as often too wide as too narrow.", "r²SCAN+U can choose the wrong magnetic order, or give one to a crystal that really has none."], "values": {"electronic_permittivity": 3.48, "refractive_index": 1.87, "principal_refractive_indices": [1.832, 1.873, 1.892], "birefringence": 0.06, "reflectance_below_the_gap": 0.091, "electronic_polarisability_Å3_per_formula_unit": 44.3, "electronic_permittivity_tensor": [[3.47, 0.01, -0.1], [0.01, 3.52, -0.03], [-0.1, -0.03, 3.45]], "born_charges_e": [{"site": "Co1", "mean": 2.48, "tensor": [[2.17, -0.08, -0.09], [-0.17, 2.8, 0.07], [-0.16, -0.02, 2.46]]}, {"site": "Co2", "mean": 2.34, "tensor": [[2.44, -0.18, -0.12], [-0.1, 2.53, -0.02], [-0.15, -0.12, 2.05]]}, {"site": "Fe1", "mean": 3.89, "tensor": [[4.09, 0, -0.22], [0.14, 3.84, 0.36], [-0.29, -0.04, 3.73]]}, {"site": "Fe2", "mean": 3.78, "tensor": [[3.65, 0.2, -0.27], [0.09, 3.76, -0.56], [-0.18, 0.01, 3.93]]}, {"site": "P1", "mean": 3.94, "tensor": [[4.4, -0.17, 0.12], [-0.28, 3.37, -0.36], [0.09, -0.11, 4.07]]}, {"site": "P2", "mean": 4.19, "tensor": [[3.78, 0.29, 0.02], [-0.11, 4.39, 0.31], [0.19, 0.44, 4.39]]}, {"site": "P3", "mean": 4.3, "tensor": [[4.64, -0.08, -0.07], [0.23, 4.32, -0.13], [-0.07, -0.78, 3.93]]}, {"site": "O1", "mean": -1.96, "tensor": [[-1.99, 0.3, -0.34], [0.4, -1.69, 0.65], [-0.53, 0.75, -2.21]]}, {"site": "O2", "mean": -2.04, "tensor": [[-1.22, 0.16, 0.39], [0, -2.03, 0.36], [0.42, 0.18, -2.88]]}, {"site": "O3", "mean": -1.68, "tensor": [[-1.46, 0.56, 0.28], [0.54, -2.05, -0.48], [0.29, -0.52, -1.51]]}, {"site": "O4", "mean": -1.93, "tensor": [[-2.7, -0.54, 0.17], [-0.35, -1.81, -0.15], [0.17, -0.2, -1.27]]}, {"site": "O5", "mean": -1.97, "tensor": [[-1.16, 0.09, 0.08], [0.26, -2.9, -1.22], [0.12, -1.15, -1.84]]}, {"site": "O6", "mean": -1.97, "tensor": [[-1.34, -0.32, 0.45], [-0.22, -1.75, -0.32], [0.51, -0.38, -2.83]]}, {"site": "O7", "mean": -2.02, "tensor": [[-3.54, 0.11, 0.77], [-0.12, -1.13, 0.01], [0.72, 0.08, -1.41]]}, {"site": "O8", "mean": -1.85, "tensor": [[-1.28, 0.09, -0.24], [0.01, -2.4, -0.49], [-0.24, -0.14, -1.87]]}, {"site": "O9", "mean": -2.14, "tensor": [[-2.92, 0.47, -0.48], [0.45, -1.59, 0.67], [-0.48, 0.61, -1.9]]}, {"site": "O10", "mean": -2.07, "tensor": [[-2.79, 0.05, -0.73], [0.17, -1.32, 0.32], [-0.61, 0.47, -2.09]]}, {"site": "O11", "mean": -2.08, "tensor": [[-1.24, -0.32, 0.19], [-0.32, -2.81, 1.37], [0.19, 1.46, -2.18]]}, {"site": "O12", "mean": -1.98, "tensor": [[-2.46, -0.67, 0.05], [-0.69, -2.15, -0.36], [-0.07, -0.55, -1.32]]}]}, "structure": {"cell": {"a": 6.354, "b": 7.927, "c": 9.314, "alpha": 104.48, "beta": 108.65, "gamma": 101.6}, "sites": [["Co", "1a", 0, 0, 0], ["Co", "2i", 0.2931, 0.8099, 0.2895], ["Fe", "2i", 0.0469, 0.7243, 0.5281], ["Fe", "2i", 0.3827, 0.4515, 0.1144], ["P", "2i", 0.0899, 0.5919, 0.8317], ["P", "2i", 0.2264, 0.1483, 0.7709], ["P", "2i", 0.3927, 0.2253, 0.3681], ["O", "2i", 0.0157, 0.1892, 0.6614], ["O", "2i", 0.0616, 0.5479, 0.6526], ["O", "2i", 0.1095, 0.7847, 0.9152], ["O", "2i", 0.1246, 0.5391, 0.1629], ["O", "2i", 0.2108, 0.9498, 0.7078], ["O", "2i", 0.2267, 0.1979, 0.9438], ["O", "2i", 0.2483, 0.2737, 0.4648], ["O", "2i", 0.2657, 0.0355, 0.2349], ["O", "2i", 0.309, 0.538, 0.9148], ["O", "2i", 0.373, 0.7746, 0.51], ["O", "2i", 0.4475, 0.3657, 0.2888], ["O", "2i", 0.4555, 0.2671, 0.7751]], "relaxed_in": "r²SCAN+U (U = 2.3 eV on Co and 2.5 eV on Fe)", "starting_structure": "a measured one from the Crystallography Open Database"}, "ground_state": {"method": "r²SCAN+U", "program": "dft", "energy_above_hull_meV_per_atom": 0, "magnetic_order": "antiferromagnetic"}, "run_times": {"this_property": ["HSE06 single point (74 atoms, 8 k-points, spin-polarised): 2.6 h on 16 vCPUs (AMD EPYC).", "HSE06 DFPT permittivity and Born charges with their ground state (74 atoms, 8 k-points, further k-points of its own for the field's response, spin-polarised): 32 min on 32 vCPUs (AMD EPYC).", "Together these used 58 vCPU-hours."]}}